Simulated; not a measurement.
{"formula": "TaNi3", "space_group": "I4/mmm", "property": "plasma frequency and Fermi velocity", "method": {"name": "r²SCAN", "program": "The DFT code and BoltzTraP2 26.3.1", "known_error": "In our tests on 28 metals, its plasma frequencies missed the measured ones by 13% in the median and were mostly too high, most of all in the magnets Fe and FeSn, at 1.7 and 2.6 times the measured."}, "notes": ["BoltzTraP2 interpolated the bands from 380 irreducible k-points. The sums over the Fermi surface are at 300 K, without spin–orbit coupling. The plasma frequency is Drude's, unscreened. All electrons are taken to have one mean free path λ, which isn't calculated. Correlations that make electrons heavier are left out."], "values": {"plasma_frequency_eV": 4.34, "rms_fermi_velocity_1e5_m_per_s": 4.87, "resistivity_times_mean_free_path_1e-16_ohm_m2": 13.4, "lowest_plasma_frequency_eV": 4.04, "highest_plasma_frequency_eV": 4.49, "resistivity_times_mean_free_path_along_best_axis_1e-16_ohm_m2": 12.8, "resistivity_times_mean_free_path_along_worst_axis_1e-16_ohm_m2": 14.7}, "structure": {"cell": {"a": 3.599, "c": 7.416}, "sites": [["Ta", "2a", 0, 0, 0], ["Ni", "2b", 0, 0, 0.5], ["Ni", "4d", 0, 0.5, 0.25]], "relaxed_in": "r²SCAN", "starting_structure": "a measured one from the Crystallography Open Database"}, "ground_state": {"method": "r²SCAN", "program": "dft", "energy_above_hull_meV_per_atom": 0, "magnetic_order": "none"}, "notes_on_the_results": {"notes": ["The plasma frequency is 4.49 eV in the ab plane and 4.04 along c, with a root mean square of 4.34.", "The resistivity times λ is 12.8 × 10⁻¹⁶ Ω m² in the ab plane and 14.7 along c, with a harmonic mean of 13.4."]}, "run_times": {"this_property": ["r²SCAN single point with band energies, 3 runs (4 atoms, 972 k-points): from 10 s (bands at 153 k-points) to 23 s (bands at 380 k-points) on 4 vCPUs, summing to 44 s.", "BoltzTraP2, band interpolation and Boltzmann transport, 2 runs (4 atoms, 4 bands): 9 s (153 irreducible k-points) and 10 s (380 irreducible k-points) on 4 vCPUs (AMD EPYC).", "Together these used 4.2 vCPU-minutes."]}}